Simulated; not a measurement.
{"formula": "Ti2Ni2SnSb", "space_group": "R3m", "property": "Mössbauer parameters", "of": {"nucleus": "121Sb"}, "method": {"name": "r²SCAN", "program": "dft", "known_error": "In our tests its isomer shifts missed 16 measured ones by 0.5 mm/s on average, and its quadrupole couplings missed 83 measured ones of various elements, three of them Sb's, by 10% in the median."}, "notes": ["The parameters are for atoms at rest. Velocities are for the γ ray of 37.13 keV. The coupling is eQVzz, for the ground level's tabulated quadrupole moment Q of −543 mb (Stone, IAEA, INDC(NDS)-0833, 2021).", "The isomer shift is against InSb, from the density at the nucleus by a straight line that is fitted to the measured shifts of 16 sites. In our tests that line put InSb itself at +0.47 mm/s, and not at zero. How well it ranks similar crystals hasn't been tested.", "Spin–orbit coupling is left out, which can move the gradients at and beside Sn and Sb. In our tests it moved some heavy elements' by next to nothing, and Bi's in Bi₂Se₃ by over half."], "values": {"sites": {"Sb": {"isomer_shift_mm_per_s": 2.82, "quadrupole_coupling_mm_per_s": 0.33, "Vzz_1e21_V_per_m2": -0.76, "asymmetry": 0, "Vzz_axis": "along c (towards a neighbouring Ni)"}}}, "structure": {"cell": {"a": 4.177, "c": 20.449}, "sites": [["Ti", "3a", 0, 0, 0], ["Ti", "3a", 0, 0, 0.4969], ["Ni", "3a", 0, 0, 0.1243], ["Ni", "3a", 0, 0, 0.6223], ["Sn", "3a", 0, 0, 0.7484], ["Sb", "3a", 0, 0, 0.2483]], "relaxed_in": "r²SCAN", "starting_structure": "a calculated one, made by putting other elements into a structure from the Materials Project or the Crystallography Open Database and relaxing it with the learned potential PET-OMat"}, "ground_state": {"method": "r²SCAN", "program": "dft", "energy_above_hull_meV_per_atom": 13, "magnetic_order": "none"}, "notes_on_the_results": {"notes": ["By Löwdin's projections, Sb's valence shell holds 1.56 s and 3.90 p electrons, of which the p orbital along the axis of Vzz holds 1.29 electrons, and the two across it 1.30 each on average. These counts move charge from anions to cations, so they compare only between sites with like neighbours, and to about 0.03 electron. In our tests an imbalance of under 0.2 electron followed the gradient poorly. In a few test crystals an s electron was worth about −19 mm/s of shift, and a p electron +1."]}, "run_times": {"this_property": ["r²SCAN single point with electric field gradients (6 atoms, 4,000 k-points): 28 s on 16 vCPUs (AMD EPYC).", "r²SCAN single point with electric field gradients (6 atoms, 2,048 k-points): 54 s on 4 vCPUs (AMD EPYC).", "r²SCAN single point (6 atoms, 864 k-points): 25 s on 4 vCPUs (AMD EPYC).", "Together these used 13 vCPU-minutes."]}}